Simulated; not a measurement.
{"material": "amorphous Si₆₂B₃₈ oxynitride with 62% N", "nominal_atomic_percent": {"B": 15.96, "N": 35.97, "O": 22.04, "Si": 26.03}, "how_its_cells_were_made": "The learned potential PET-MAD-S 1.6 cooled 6 melts of about 100 atoms (starting temperature 3900 to 4400 K) at 110 to 120 K/ps, with its pressure corrected to DFT's, to 45% of their starting temperature, and then to 300 K in a few ps. VASP, in r²SCAN+rVV10 without spin, then relaxed each glass's atoms and volume at 0 K. Springs kept the hot anions from pairing. So fast a quench leaves more disorder than a real glass has, and the composition may really crystallise or unmix.", "caution": "Some of these results are doubtful; see the notes after them.", "cell": "Number 6 of 6. One cell's values scatter about the glass's.", "atoms_in_the_cell": {"B": 16, "N": 36, "O": 22, "Si": 26}, "structure": {"method": "A learned potential's quench, last relaxed in r²SCAN+rVV10 by our DFT code.", "cubic_cell_side_angstrom": 10.766, "positions_angstrom": {"B": [[10.1, 1.2, 0.06], [8.67, 10.55, 4.78], [10.13, 9.77, 3.17], [10.22, 8.42, 1.95], [8.47, 10.33, 1.11], [10.56, 3.44, 9.8], [3.32, 0.66, 2.79], [8.42, 4.79, 9.81], [6.82, 3.3, 2.95], [3.52, 4.53, 5.58], [6.42, 10.5, 10.68], [10.07, 5.55, 8.42], [6.57, 5.9, 2.74], [8.09, 2.04, 3.73], [4.55, 0.09, 6.54], [4.27, 4.98, 2.46]], "N": [[6.54, 2.52, 4.27], [3.01, 7.83, 7.03], [7.18, 5.14, 6.18], [8.09, 7.53, 7.35], [6.81, 4.66, 3.4], [9.74, 4.55, 2.39], [10.05, 2.65, 0.2], [10.01, 6.79, 9.19], [3.28, 4.07, 2.77], [9.97, 9.97, 4.6], [4.85, 9.95, 5.34], [3.68, 10.51, 7.61], [2.69, 5.48, 5.65], [2.41, 1.3, 1.86], [5.68, 0.15, 9.71], [3.35, 7.73, 4.06], [5.14, 6.08, 2.49], [5.14, 1.37, 6.46], [1.14, 8.45, 10.29], [8.91, 3.1, 4.57], [4.35, 3.5, 5.75], [0.48, 8.82, 2.95], [7.77, 2.55, 2.21], [4.09, 8.48, 9.41], [3.15, 7.38, 0.97], [5.48, 6.55, 7.96], [0.5, 0.46, 10.39], [9.34, 9.6, 1.98], [3.07, 10.36, 10.53], [3.67, 1.67, 3.81], [2.09, 9.75, 5.32], [9.67, 4.36, 9.18], [2.82, 5.37, 2.11], [8.26, 4.83, 0.46], [9.98, 7.2, 1.21], [0.81, 7.46, 5.46]], "O": [[1.03, 3.29, 9.24], [3.6, 10.1, 2.88], [8.37, 0.71, 3.82], [7.43, 8.13, 9.59], [1.13, 9.84, 7.95], [3.37, 2.67, 8.34], [6.08, 9.16, 7.42], [7.61, 6.69, 2.35], [7.11, 10.05, 0.94], [8.91, 0.58, 0.34], [10.34, 5.56, 7.11], [0.86, 2.84, 3.46], [9.63, 9.42, 9.08], [5.73, 3.67, 8.03], [6.63, 7.75, 5.17], [9.09, 6.62, 4.97], [3.15, 4.06, 10.7], [1.09, 5.7, 0.03], [0.25, 4.91, 4.76], [7.44, 5.24, 8.99], [3.14, 6.08, 9.33], [7.69, 10.13, 5.63]], "Si": [[3.53, 9.41, 4.38], [2.4, 2.62, 2.99], [7.76, 6.78, 5.88], [3.58, 6.98, 2.53], [6.41, 5.1, 7.77], [3.89, 7.15, 8.38], [2.12, 0.95, 0.17], [2.72, 5.67, 0.17], [10.32, 3.83, 3.82], [2.53, 2.9, 9.74], [0.22, 7.03, 10.59], [8.94, 3.46, 1.28], [0.64, 8.97, 4.68], [4.59, 2.76, 7.32], [6.59, 7.85, 8.21], [2.84, 8.64, 10.64], [2.43, 9.48, 7.04], [2.52, 7.1, 5.54], [8.93, 5.92, 1.67], [10.53, 6.16, 5.62], [8.91, 8.0, 8.78], [4.25, 10.19, 9.23], [6.34, 9.25, 5.8], [0.43, 9.77, 9.43], [7.46, 4.02, 4.9], [4.95, 2.12, 4.88]]}}, "density": {"method": "The volume that VASP's r²SCAN+rVV10 gave after the learned potential's quench.", "known_error": "It was 4% from the measured density (root mean square) in 45 oxide glasses and dense films.", "g_per_cm3": 2.34}, "thermal_conductivity": {"method": "Calculated by the harmonic theory of Allen and Feldman, in r²SCAN+rVV10 without spin, by our plane-wave PAW DFT code. That relaxed the cell's atoms again at its volume, to 0.003 eV/Å, and found its force constants by perturbation theory, at 500 eV and Γ. They were interpolated to 4×4×4 wavevectors, with the long-ranged forces of the Born charges. A mode's diffusivity sums its couplings to the others by the heat flux, and we gave that sum's delta function a Gaussian's standard deviation of 1.9 meV, which is four spacings of the lower half of the modes. The modes have Bose–Einstein statistics, and the structure is frozen at every temperature. Anharmonicity, the long free paths of sound waves, any electrons' heat and a film's interfaces are left out.", "known_error": "It usually reads low, and it failed its check on films. For about 55 bulk oxide glasses at room temperature, it gave a median 0.8 of the measured value, and 0.65 to 1.1 for eight in ten. About a quarter of those were measured as diffusivities, which we multiplied by our own heat capacities. For 19 oxide and nitride films the median was 0.8 too, but that range was 0.5 to 1.6, and it predicted the changes between one laboratory's films no better than assuming none. In–Zn and In–Ga–Zn oxides read 0.45 to 0.75, and no oxide of Hf or Zr could be checked. Other temperatures are nearly unchecked, and the cold values can be much lower still, as Si₃N₄'s was at 100 K.", "at_300_k_w_per_m_k": 0.985, "along_x_y_and_z_at_300_k_w_per_m_k": [0.997, 0.96, 0.998], "by_temperature_w_per_m_k": {"100 K": 0.397, "150 K": 0.609, "200 K": 0.77, "250 K": 0.892, "300 K": 0.985, "400 K": 1.11, "500 K": 1.19, "600 K": 1.25}}, "dielectric_response": {"method": "Perturbation theory in r²SCAN+rVV10 by our DFT code, on a shifted 2×2×2 mesh, with the ions' part from the harmonic modes at Γ. One soft mode can dominate that part in a cell.", "known_error": "These weren't themselves checked against measurements. In 356 oxide cells both constants were a median 2% above those of a method in VASP, whose static constant erred by about 25% against measured oxides. That one was 1.6 to 1.8 times too high for five of nine films with much La or Zr, and only 0.4 to 0.6 of the four highest measured constants, those of Nb₂O₅, SrTa₂O₆, LaLuO₃ and a bismuth borate.", "electronic_dielectric_constant": 3.02, "static_dielectric_constant": 5.32, "mean_born_charges_e": {"B": 2.04, "N": -2.08, "O": -1.84, "Si": 3.18}}, "notes_on_the_results": {"caution": ["In this cell, as last relaxed in r²SCAN+rVV10 by our DFT code, boron has only two neighbours within 2 Å at 2 of 16 sites. The learned potential's fast quench often leaves such atoms, which a real glass needn't have. In r²SCAN+rVV10, cells with them typically have a harmonic mode at 1,800 to 2,100 cm⁻¹, which cells without them lack."]}, "run_times": ["r²SCAN+rVV10 relaxation, perturbation theory with a field and Allen–Feldman sums in our DFT code (100 atoms): 228 s on 16 vCPUs (AMD EPYC)."]}